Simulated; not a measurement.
{"formula": "NaBaFeH6", "space_group": "F-43m", "property": "band gap", "method": {"name": "HSE06, without phonons or spin–orbit coupling", "program": "dft", "known_error": "In our tests on 44 magnetic insulators of 3d metals, HSE06 missed the measured gap, mostly an edge of absorption, by 0.7 eV on average, and was usually too wide."}, "notes": ["The least direct gap is taken within one spin.", "HSE06 can open a false gap in a magnetic chalcogenide, pnictide or intermetallic compound of V, Cr, Fe, Co or Ni that is really a metal, or make a real gap far too wide: in one of our tests three times the measured one.", "Excitations within a partly filled d shell can absorb light far below this gap.", "The remaining notes are on the crystal's structure and ground state.", "r²SCAN can choose the wrong magnetic order, or give one to a crystal that really has none.", "r²SCAN puts the magnetic metals Cr, Fe and Co too low in energy beside many of their compounds, so this crystal's energy above the hull may be too high."], "caution": "The crystal's structure or ground state is in some doubt; see the notes after the results.", "structure": {"cell": {"a": 7.645}, "sites": [["Na", "4a", 0, 0, 0], ["Ba", "4b", 0.5, 0.5, 0.5], ["Fe", "4c", 0.25, 0.25, 0.25], ["H", "24g", 0.0414, 0.25, 0.25]], "relaxed_in": "r²SCAN", "starting_structure": "a calculated one, made by putting other elements into a structure from the Materials Project or the Crystallography Open Database and relaxing it with the learned potential PET-OMat"}, "values": {"band_gap_eV": 3.13, "gap_type": "indirect", "valence_top_at": "Γ", "conduction_bottom_at": "X", "least_direct_gap_eV": 3.18, "least_direct_gap_at": "X", "sizes_of_the_largest_moments_within_atomic_spheres_μB": {"Fe": 0.87}}, "ground_state": {"method": "r²SCAN", "program": "dft", "energy_above_hull_meV_per_atom": 31, "band_gap_eV": 0.92, "magnetic_order": "ferromagnetic", "kind_of_order_is_decided_in_this_method": false}, "notes_on_the_results": {"notes": ["Both edges belong to the minority spin.", "The remaining notes are on the crystal's structure and ground state.", "The magnetic order is undecided, since the lowest states are too close to rank with confidence.", "The gap depends on the order: in r²SCAN and on the same k-points, another state, with opposed spins and no net moment, has a gap that is 0.17 eV wider.", "A distortion to a lower symmetry strains the crystal by up to 1.8% and shifts atoms by up to 0.03 Å, which is averaged out in the structure that is given."]}, "run_times": {"this_property": ["HSE06 single point with band energies (9 atoms, 75 k-points, bands at 5 k-points, spin-polarised): 10 s on 16 vCPUs (AMD EPYC)."]}}